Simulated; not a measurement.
{"formula": "Th5Pb4", "space_group": "P6_3/mcm", "property": "vacancy", "of": {"defect": "Th vacancy", "site": ["Th", "4d", "1/3", "2/3", 0], "charge": 0}, "method": {"name": "r²SCAN supercell, relaxed in a fixed cell", "program": "dft", "known_error": "In 25 pure metals the vacancy's energy was 0.3 eV from the measured one on average and up to 1.1 eV off; no alloy or metallic compound was checked, and of magnetic compounds only two oxides, whose O vacancies were 0.3 and 0.9 eV too high."}, "notes": ["It is in a supercell of 54 atoms that repeats every 9.8 Å.", "Its cell was run without spin, so no moment was looked for.", "In the compound the chemical potential of Th is at most its element's, and wherever it is lower, the vacancy costs less by as much.", "An element's sites are numbered in the order in which the structure lists them.", "The values leave out spin–orbit coupling."], "caution": "The crystal's structure or ground state is in some doubt; see the notes after the results.", "values": {"formation_energy_with_its_atom_put_in_its_element_eV": 1.78, "the_same_with_no_atom_moved_eV": 1.85, "element_as": "fcc Th (space group Fm-3m)", "change_of_net_moment_muB": null}, "structure": {"cell": {"a": 9.833, "c": 6.643}, "sites": [["Th", "4d", "1/3", "2/3", 0], ["Th", "6g", 0.2796, 0, 0.25], ["Pb", "2b", 0, 0, 0], ["Pb", "6g", 0.6192, 0, 0.25]], "relaxed_in": "r²SCAN", "starting_structure": "a calculated one from the Materials Project"}, "ground_state": {"method": "r²SCAN", "program": "dft", "energy_above_hull_meV_per_atom": 0, "magnetic_order": "none"}, "notes_on_the_results": {"notes": ["Of the sites that DFT relaxed, the cheapest is Th1.", "Relaxing moves the nearest atoms: 8 Th by 0.05 Å inwards on average; 6 Pb by 0.04 Å outwards.", "A learned potential (PET-OMat) gave DFT its first guesses, and found no other low minimum by pushing the atoms around this vacancy. Also relaxed: Th2, 0.92 eV higher (its largest move is Pb's 0.29 Å). That comparison is only on the relaxation's coarser k-points.", "The remaining notes are on the crystal's structure and ground state.", "Learned potentials relaxed some other structures of this formula and put them higher, and DFT didn't calculate them, so one may still be lower."]}, "run_times": {"this_property": ["The learned potential PET-OMat, relaxations of a supercell with a vacancy (53 atoms, 2 defect positions): 35 s on 16 vCPUs (AMD EPYC).", "r²SCAN relaxation in a fixed cell, 3 runs (18 k-points): from 59 s (54 atoms, 4 steps) to 2.1 min (53 atoms, 5 steps) on 16 vCPUs (Intel Xeon), summing to 4.3 min.", "r²SCAN single point, 4 runs: from 20 s (18 atoms, 324 k-points) to 2.5 min (53 atoms, 108 k-points) on 16 vCPUs (Intel Xeon), summing to 4.2 min.", "r²SCAN single point (18 atoms, 54 k-points): 31 s on 4 vCPUs (Intel Xeon).", "Together these used 2.5 vCPU-hours.", "Its runs, timed or not, include those on the perfect crystal, but not any shared ones behind its element's energy."]}}